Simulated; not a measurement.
{"formula": "CuScW2O8", "space_group": "C2/c", "property": "Bader charges", "method": {"name": "r²SCAN, with Bader's analysis of the density", "program": "our DFT code", "known_error": "In our tests on over 100 crystals, our DFT code's and VASP's mean charges of an element differed by 0.01 e in the median, and by about 0.3 e at most, in perchlorates, where our DFT code's match a calculation with all the electrons."}, "notes": ["Sites are numbered by element in the order of the structure's list, and are given only where an element's atoms differ by 0.05 e or more.", "A Bader charge is not an oxidation state: in a salt it's usually smaller, and in an alloy it also counts how the atoms share the space.", "Our own script averages the atoms' charges, and gives any maximum of the density on a bond between two like atoms of a non-metal or metalloid to those atoms.", "The values leave out spin–orbit coupling.", "The remaining notes are on the crystal's structure and ground state.", "r²SCAN binds monovalent Cu in oxides too weakly against divalent Cu and the metal, by about 0.1 eV for each Cu atom in our test against measurement. So it makes Cu₂O unstable against CuO and Cu, though the real one is stable.", "r²SCAN puts Cu's and Ag's filled d levels too high, so such a compound's gap is typically 0.8 to 1.5 eV too narrow, and can close."], "structure": {"cell": {"a": 9.523, "b": 11.581, "c": 4.95, "beta": 91}, "sites": [["Cu", "4e", 0, 0.1609, 0.25], ["Sc", "4e", 0, 0.6629, 0.25], ["W", "8f", 0.2418, 0.0887, 0.7469], ["O", "8f", 0.1192, 0.1901, 0.6022], ["O", "8f", 0.127, 0.3196, 0.0966], ["O", "8f", 0.1436, 0.4439, 0.5654], ["O", "8f", 0.1417, 0.0501, 0.0588]], "relaxed_in": "r²SCAN", "starting_structure": "a calculated one from the Materials Project"}, "values": {"mean_charges_e": {"Cu": 0.99, "Sc": 2.17, "W": 3.06, "O": -1.16}, "charges_of_unlike_sites_e": {"O1": -1.12, "O2": -1.13, "O3": -1.25, "O4": -1.15}, "mean_basin_volumes_Å3": {"Cu": 10.3, "Sc": 8.5, "W": 9.0, "O": 12.5}}, "ground_state": {"method": "r²SCAN", "program": "our DFT code", "energy_above_hull_meV_per_atom": 1, "magnetic_order": "none"}, "run_times": {"this_property": ["Our DFT code, r²SCAN single point with Bader charges (24 atoms, 144 k-points): 18 s on 16 vCPUs (AMD EPYC)."]}}